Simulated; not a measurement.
{"formula": "YCu2", "space_group": "P6/mmm", "property": "orbital make-up of the electronic states", "method": {"name": "r²SCAN, with Löwdin's projections of the states", "program": "our DFT code", "known_error": "In our tests on 61 crystals, our DFT code and VASP agreed within 0.05 eV on a centre and 1 point on a share nine times in ten, but another choice of orbitals often changes a share by 10 to 60% of itself, and typically moves a centre by 0.1 eV, or by 0.3 for an early metal's d and 0.7 for a metal's p."}, "notes": ["Our DFT code projects the states on free atoms' orbitals, made orthogonal by Löwdin's method, and our own script averages over energy, so counts and shares are approximate.", "A shell's centre is the mean energy of the middle 80% of its filled states, over all its element's atoms, and its marks are the means around their 10% and 90% points. Its count includes its share of the bonds, so a formally empty shell has one too.", "Energies are from the Fermi level, and states are counted down to −12 eV, or −17 for Y 4d. A shell may have gaps between its marks, so its centre is a mean and needn't be a level. Weight in a distant band can pull a mark far out, and the centre too.", "Densities of states are of both spins, and are converged to about 5%, except beside narrow peaks and in dips. Those at the Fermi level are averaged over about 0.1 eV, so beside a steep edge they take in its tail.", "The rest of the states lies in shells that aren't named, such as most elements' outer s, or in no orbital, as between the atoms. Most metals' empty p shells aren't projected on, so their neighbours' counts and shares take in part of that weight.", "The d shell of Y is wide enough to take in part of the neighbours' states, so its weight in the filled states and at the Fermi level can be too high."], "structure": {"cell": {"a": 4.193, "c": 3.585}, "sites": [["Y", "1a", 0, 0, 0], ["Cu", "2d", "1/3", "2/3", 0.5]], "relaxed_in": "r²SCAN", "starting_structure": "a calculated one from the Open Quantum Materials Database"}, "values": {"filled_shells": {"Y 4d": {"electrons_per_atom": 2.2, "centre_eV": -2.37, "lower_mark_eV": -4.8, "upper_mark_eV": -0.2}, "Cu 3d": {"electrons_per_atom": 9.7, "centre_eV": -3.26, "lower_mark_eV": -4.1, "upper_mark_eV": -2.4}}, "states_at_the_fermi_level_per_eV_per_atom": 0.51, "mean_states_per_eV_per_atom_in_ranges_from_the_fermi_level": {"−1.5 to 0 eV": 0.44, "−0.3 to 0 eV": 0.55, "0 to 0.3 eV": 0.6, "0 to 1.5 eV": 0.74}, "shares_at_the_fermi_level_percent": {"Y 4d": 54, "Cu 3d": 9, "the rest": 37}, "states_at_the_fermi_level_per_eV_per_atom_of_its_element": {"Y 4d": 0.83, "Cu 3d": 0.068}}, "ground_state": {"method": "r²SCAN", "program": "our DFT code", "energy_above_hull_meV_per_atom": 9, "magnetic_order": "none"}, "notes_on_the_results": {"notes": ["Within 1.5 eV of the Fermi level the density of states, per eV and atom and averaged over about 0.1 eV, is highest (0.90) at +0.65 eV. Within 1.5 eV of the Fermi level it is lowest (0.28) at −0.90 eV.", "The remaining notes are on the crystal's structure and ground state.", "The crystal lies 9 meV per atom above another structure of this formula, a measured one (COD 2310298) in space group Imma."]}, "run_times": {"this_property": ["Our DFT code, r²SCAN single point with density of states (3 atoms, 10×10×10 k-mesh, 18×18×18 k-mesh for the density of states): 16 s on 4 vCPUs (AMD EPYC)."]}}